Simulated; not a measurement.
{"formula": "TaIrAl2", "space_group": "P4/mmm", "property": "plasma frequency and Fermi velocity", "method": {"name": "r²SCAN", "program": "The DFT code and BoltzTraP2 26.3.1", "known_error": "In our tests on 28 metals, its plasma frequencies missed the measured ones by 13% in the median and were mostly too high, most of all in the magnets Fe and FeSn, at 1.7 and 2.6 times the measured."}, "notes": ["BoltzTraP2 interpolated the bands from 312 irreducible k-points. The sums over the Fermi surface are at 300 K, without spin–orbit coupling. The plasma frequency is Drude's, unscreened. All electrons are taken to have one mean free path λ, which isn't calculated. Correlations that make electrons heavier are left out."], "structure": {"cell": {"a": 2.921, "c": 7.015}, "sites": [["Ta", "1a", 0, 0, 0], ["Ir", "1b", 0, 0, 0.5], ["Al", "2h", 0.5, 0.5, 0.2816]], "relaxed_in": "r²SCAN", "starting_structure": "a calculated one from the Alexandria database"}, "values": {"plasma_frequency_eV": 4.9, "rms_fermi_velocity_1e5_m_per_s": 7.78, "resistivity_times_mean_free_path_1e-16_ohm_m2": 16.4, "lowest_plasma_frequency_eV": 4.81, "highest_plasma_frequency_eV": 5.07, "resistivity_times_mean_free_path_along_best_axis_1e-16_ohm_m2": 15.6, "resistivity_times_mean_free_path_along_worst_axis_1e-16_ohm_m2": 16.8}, "ground_state": {"method": "r²SCAN", "program": "dft", "energy_above_hull_meV_per_atom": 74, "magnetic_order": "none"}, "notes_on_the_results": {"notes": ["The plasma frequency is 4.81 eV in the ab plane and 5.07 along c, with a root mean square of 4.90. On their own k-mesh, these sums have 0.23 states per eV and atom at the Fermi level.", "The resistivity times λ is 16.8 × 10⁻¹⁶ Ω m² in the ab plane and 15.6 along c, with a harmonic mean of 16.4."]}, "run_times": {"this_property": ["r²SCAN single point with band energies, 3 runs (4 atoms, 726 k-points): from 4 s (bands at 312 k-points) to 7 s (bands at 126 k-points) on 4 vCPUs (AMD EPYC), summing to 15 s.", "BoltzTraP2, band interpolation and Boltzmann transport, 2 runs (4 atoms, 4 bands): 10 s (126 irreducible k-points) and 11 s (312 irreducible k-points) on 4 vCPUs (AMD EPYC).", "Together these used 2.4 vCPU-minutes."]}}